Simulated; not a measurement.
{"formula": "CaTiPt2Al", "space_group": "I-4m2", "property": "optical response and colour of a metal", "method": {"name": "r²SCAN", "program": "dft", "known_error": "In our tests on 21 metals, its reflectance near 633 nm missed the measured one by 4 percentage points in the median, but by 19 to 28 in copper, TiN and AuAl₂, and in an earlier test by 38 in VN."}, "notes": ["The spectrum is that of independent particles, without local fields or spin–orbit coupling. The free electrons' damping isn't calculated, but taken as 0.1 eV. The transitions between bands are smeared by 0.1 eV, and their lifetimes, which would smooth peaks and dips, are left out.", "A reflectance is a flat surface's at normal incidence, and the colour is that of its mirror reflection in daylight. They and ε are means over polarisations. The film is free-standing and has that mean ε, and the sunlight is AM1.5G. The sphere is far smaller than the wavelength, and a value for a range is a mean over photon energy. The dip is the lowest clear local minimum from 390 to 750 nm, and its place is only rough.", "The lowest plasmon is taken as the first energy at which ε₁ rises through zero with an ε₂ under 2, or under 5 if that zero is sharp. The strongest peak of energy loss can lie far higher. Over 8 eV ε₁ often grazes zero, so the plasmon can be many eV wide, and another zero could have counted. Its energy hasn't been tested against measurement."], "structure": {"cell": {"a": 4.12, "c": 11.347}, "sites": [["Ca", "2a", 0, 0, 0], ["Ti", "2c", 0, 0.5, 0.25], ["Pt", "4e", 0, 0, 0.3825], ["Al", "2d", 0, 0.5, 0.75]], "relaxed_in": "r²SCAN", "starting_structure": "a calculated one from the Alexandria database"}, "values": {"unscreened_plasma_energy_of_free_electrons_eV": 3.33, "least_unscreened_plasma_energy_over_polarisations_eV": 2.71, "polarisation_of_plasmon_and_onset": "across c", "lowest_plasmon_eV": 13.29, "interband_onset_eV": null, "reflectance_percent": {"450 nm": 50, "550 nm": 50, "633 nm": 47, "650 nm": 46}, "permittivity_at_633_nm": {"ε1": 5.5, "ε2": 17}, "dip_in_reflectance": {"wavelength_nm": 720, "reflectance_percent": 44}, "interband_ε2": {"0.5 eV": 68, "0.75 eV": 24, "1 eV": 19, "1.25 eV": 29, "1.5 eV": 16, "2 eV": 17, "3 eV": 12, "5 eV": 8.2}, "colour_CIELAB": {"L*": 76, "a*": -2, "b*": 0, "C*": 2}, "sunlight_absorbed_by_an_opaque_piece_percent": 47, "daylight_through_a_10_nm_film_percent": 26, "width_of_hyperbolic_range_eV": 0.0, "absorption_of_a_small_sphere_in_water_um2_per_um3": {"400 to 700 nm": 16, "700 to 1350 nm": 6.9}, "mean_interband_ε2_from_800_to_2500_nm": 28}, "ground_state": {"method": "r²SCAN", "program": "dft", "energy_above_hull_meV_per_atom": 29, "magnetic_order": "none"}, "notes_on_the_results": {"notes": ["The free electrons' plasma energy is 3.33 eV (3.6 across c and 2.7 along c). The plasmon is given for light polarised across c, where the crystal conducts best. That polarisation's ε₁ first rises through zero at 0.97 eV, but with an ε₂ of 18 that is too damped to count as a plasmon. The lowest zero that is sharp, or has little loss, is the plasmon at 13.29 eV.", "Up to 8 eV, the mean ε₂ of the transitions between bands has local peaks of 29 at 1.2 eV, 19 at 2.1 eV and 13 at 3.6 eV. For light polarised across c, the ε₂ of the transitions between bands is already over 1 at 0.3 eV, the lowest energy that is looked at, so no onset is given. A clear window, in which it stays under 1 just above the plasmon, is looked for only where the plasmon lies under 5 eV.", "Between 0.5 and 5 eV, a small sphere of it in water absorbs with its most prominent peak at 3.28 eV, where its cross-section for each volume is 33 μm² per μm³ and ε is −0.59 + 8.0i for the polarisation that absorbs most. By 5 eV that cross-section has risen further, to 56. The sphere's plasmon needs ε₁ near −3.5 and a small ε₂.", "From 3.55 eV to 4.72 eV, ε₁ is negative for one polarisation and positive for another, and that is the widest of several such stretches. But to count as hyperbolic it has to be larger in size than ε₂ in both, and no such range is 0.05 eV wide. Within that stretch it comes nearest at 3.96 eV, where ε is 3.6 + 7.6i across c and −7.9 + 11i along c."]}, "run_times": {"this_property": ["r²SCAN single point with independent-particle optics (5 atoms, 800 k-points, 400-point k-mesh for the optics, 81 bands, k·p interpolation between the k-points): 48 s on 4 vCPUs (AMD EPYC)."]}}